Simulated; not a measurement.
{"formula": "Na2OsO5(O2)", "space_group": "P2_1", "property": "orbital make-up of the electronic states", "method": {"name": "r²SCAN, with Löwdin's projections of the states", "program": "our DFT code", "known_error": "In our tests on 61 crystals, our DFT code and VASP agreed within 0.05 eV on a centre and 1 point on a share nine times in ten, but another choice of orbitals often changes a share by 10 to 60% of itself, and typically moves a centre by 0.1 eV, or by 0.3 for an early metal's d and 0.7 for a metal's p."}, "notes": ["Our DFT code projects the states on free atoms' orbitals, made orthogonal by Löwdin's method, and our own script averages over energy, so counts and shares are approximate.", "A shell's centre is the mean energy of the middle 80% of its filled states, over all its element's atoms, and its marks are the means around their 10% and 90% points. Its count includes its share of the bonds, so a formally empty shell has one too.", "What a shell has below the lowest energy that is counted, as in the 2s bands of N, O and F, is left out, so its count can be short.", "Energies are from the valence-band top, and states are counted down to −12 eV. A shell may have gaps between its marks, so its centre is a mean and needn't be a level. Weight in a distant band can pull a mark far out, and the centre too.", "The shares of the highest filled and the lowest empty state are means over any states that are degenerate with them. Those within 0.3 eV can differ, since a flatter band nearby can outweigh that state.", "The rest of the states lies in shells that aren't named, such as most elements' outer s, or in no orbital, as between the atoms. Most metals' empty p shells aren't projected on, so their neighbours' counts and shares take in part of that weight.", "These states are calculated without spin–orbit coupling, which would split Os 5d.", "The remaining notes are on the crystal's structure and ground state.", "Where the moments lie on non-metals, the gap in r²SCAN can be far narrower than a hybrid functional's.", "r²SCAN can choose the wrong magnetic order, or give one to a crystal that really has none."], "caution": "The crystal's structure or ground state is in some doubt; see the notes after the results.", "structure": {"cell": {"a": 6.102, "b": 8.458, "c": 6.391, "beta": 88.32}, "sites": [["Na", "2a", 0.055, 0, 0.328], ["Na", "2a", 0.2443, 0.3673, 0.188], ["Os", "2a", 0.2507, 0.1485, 0.7558], ["O", "2a", 0.0602, 0.9981, 0.6913], ["O", "2a", 0.198, 0.1036, 0.0269], ["O", "2a", 0.2093, 0.3512, 0.8259], ["O", "2a", 0.2398, 0.212, 0.4873], ["O", "2a", 0.283, 0.6842, 0.6672], ["O", "2a", 0.358, 0.7241, 0.8314], ["O", "2a", 0.4788, 0.586, 0.2538]], "relaxed_in": "r²SCAN", "starting_structure": "a calculated one from the Alexandria database"}, "values": {"filled_shells": {"Os 5d": {"electrons_per_atom": 4.6, "centre_eV": -5.68, "lower_mark_eV": -5.9, "upper_mark_eV": -5.5}, "O 2p": {"electrons_per_atom": 4.5, "centre_eV": -2.94, "lower_mark_eV": -7.0, "upper_mark_eV": -0.6}}, "shares_within_0.3_eV_of_the_valence_band_top_percent": {"O 2p": 99, "the rest": 1}, "shares_within_0.3_eV_of_the_conduction_band_bottom_percent": {"O 2p": 83, "Os 5d": 14, "the rest": 3}, "shares_of_the_highest_filled_state_percent": {"O 2p": 99, "the rest": 1}, "shares_of_the_lowest_empty_state_percent": {"O 2p": 77, "Os 5d": 18, "the rest": 5}, "other_spins_edge_below_the_valence_band_top_eV": 0.0, "other_spins_edge_above_the_conduction_band_bottom_eV": 0.18, "top_and_bottom_have_opposite_spins": true}, "ground_state": {"method": "r²SCAN", "program": "our DFT code", "energy_above_hull_meV_per_atom": 33, "magnetic_order": "ferromagnetic", "kind_of_order_is_decided_in_this_method": false}, "notes_on_the_results": {"notes": ["The remaining notes are on the crystal's structure and ground state.", "Learned potentials relaxed some other structures of this formula and put them higher, and DFT didn't calculate them, so one may still be lower.", "The magnetic order is undecided, since the lowest states are too close to rank with confidence.", "The gap depends on the order: in r²SCAN and on the same k-points, another state, with opposed spins and no net moment, has a gap that is 0.05 eV wider."]}, "run_times": {"this_property": ["Our DFT code, r²SCAN single point with density of states (20 atoms, 48 k-points, 567-point k-mesh for the density of states, spin-polarised): 65 s on 16 vCPUs (AMD EPYC)."]}}